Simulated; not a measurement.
{"formula": "MgAl2Si2", "space_group": "P-3m1", "property": "Seebeck coefficient against doping and temperature", "of": {"carriers": "holes"}, "method": {"name": "Boltzmann equation at a constant relaxation time, on HSE06's bands with spin–orbit coupling, as our own script fitted them to its levels and r²SCAN's", "program": "The DFT code and BoltzTraP2 26.3.1", "known_error": "In our tests on five undoped semimetals at 300 K, it had the wrong sign in two, and missed the measured coefficients by 8 to 79 μV/K, while it gave another, Fe₂VAl, a false gap of about 1 eV. In later tests with the DFT code on ScAs and WSi₂, whose bands overlap by over 1 eV, it had the right signs, and missed their small coefficients by up to 7 μV/K. Our only test on a doped crystal whose bands overlap by over 0.1 eV in r²SCAN was Cu₃SbSe₄, which is really a semiconductor, and there it missed measured coefficients by up to 370 μV/K."}, "notes": ["BoltzTraP2 interpolated the bands from 762 k-points that symmetry leaves distinct, and misses further points near the edges by about 8 meV.", "Each mass is that of one parabolic band with as many holes and the same conductivity or Seebeck coefficient. Those are of the holes alone, and count the undoped crystal's own among them.", "The values without an axis are for grains of all orientations side by side.", "While one sign of carrier conducts, the coefficient depends on how the relaxation time changes with energy, and not on its length. The second set of values has scattering in proportion to the density of states, which in doped crystals missed measurements by more, nearly always falling short, and sometimes had the wrong sign. Among undoped semimetals it had the measured sign in CoSi, NbP, NbAs, TaAs and ScAs, but on r²SCAN's bands not in Fe₂VAl.", "Doping only moves the Fermi level in the static crystal's bands, which is crude at 10²¹ per cm³. Phonon drag and polarons are left out, and whether the crystal can be so doped or so heated isn't calculated."], "caution": "Some of these results are doubtful; see the notes after them.", "structure": {"cell": {"a": 4.065, "c": 6.668}, "sites": [["Mg", "1a", 0, 0, 0], ["Al", "2d", "1/3", "2/3", 0.3661], ["Si", "2d", "1/3", "2/3", 0.7543]], "relaxed_in": "r²SCAN", "starting_structure": "a calculated one from the Materials Project"}, "values": {"net_doping_per_cm3": [1e+18, 1e+19, 1e+20, 1e+21], "seebeck_coefficient_microvolt_per_K": {"300 K": [-18, -17, -12, 22], "600 K": [-29, -29, -21, 38], "900 K": [-40, -40, -31, 44]}, "seebeck_coefficient_with_scattering_by_density_of_states_microvolt_per_K": {"300 K": [-20, -19, -11, 14], "600 K": [-27, -27, -20, 25], "900 K": [-32, -31, -25, 26]}, "seebeck_coefficient_by_axis_microvolt_per_K": {"a": {"300 K": [-35, -34, -28, 28], "600 K": [-55, -55, -46, 47], "900 K": [-69, -68, -59, 49]}, "c": {"300 K": [4, 4, 6, 15], "600 K": [9, 9, 12, 29], "900 K": [8, 9, 13, 39]}}, "conductivity_over_relaxation_time_1e18_per_ohm_m_s": {"300 K": [52, 52, 50, 66], "600 K": [58, 58, 56, 68], "900 K": [67, 67, 65, 74]}, "conductivity_over_relaxation_time_by_axis_1e18_per_ohm_m_s": {"a": {"300 K": [44, 43, 40, 52], "600 K": [52, 51, 48, 55], "900 K": [63, 63, 60, 62]}, "c": {"300 K": [68, 68, 69, 93], "600 K": [71, 71, 72, 95], "900 K": [76, 76, 76, 97]}}, "undoped_seebeck_coefficient_microvolt_per_K": {"300 K": -18, "600 K": -29, "900 K": -40}, "undoped_seebeck_coefficient_with_scattering_by_density_of_states_microvolt_per_K": {"300 K": -20, "600 K": -27, "900 K": -32}, "undoped_seebeck_coefficient_by_axis_microvolt_per_K": {"a": {"300 K": -35, "600 K": -56, "900 K": -69}, "c": {"300 K": 4, "600 K": 9, "900 K": 8}}, "undoped_conductivity_over_relaxation_time_1e18_per_ohm_m_s": {"300 K": 52, "600 K": 58, "900 K": 67}, "undoped_conductivity_over_relaxation_time_by_axis_1e18_per_ohm_m_s": {"a": {"300 K": 44, "600 K": 52, "900 K": 63}, "c": {"300 K": 68, "600 K": 71, "900 K": 76}}, "undoped_carriers_of_each_sign_per_cm3": {"300 K": 2.8e+20, "600 K": 3.2e+20, "900 K": 3.8e+20}, "fermi_level_below_the_valence_band_top_eV": {"300 K": [0.16, 0.16, 0.18, 0.36], "600 K": [0.16, 0.16, 0.18, 0.36], "900 K": [0.16, 0.16, 0.18, 0.35]}, "conductivity_mass_in_electron_masses": {"300 K": [0.4, 0.4, 0.41, 0.47], "600 K": [0.41, 0.41, 0.42, 0.47], "900 K": [0.43, 0.43, 0.44, 0.48]}, "seebeck_mass_in_electron_masses": {"300 K": [0.78, 0.79, 0.84, 1.0], "600 K": [0.86, 0.86, 0.89, 1.0], "900 K": [0.92, 0.92, 0.94, 1.0]}, "highest_power_factor_over_relaxation_time_1e10_W_per_m_K2_s": {"300 K": 3.2, "600 K": 10, "900 K": 15}, "doping_at_that_power_factor_per_cm3": {"300 K": 1e+21, "600 K": 1e+21, "900 K": 1e+21}, "seebeck_coefficient_at_that_power_factor_microvolt_per_K": {"300 K": 22, "600 K": 38, "900 K": 44}, "overlap_of_these_bands_eV": 0.45}, "ground_state": {"method": "r²SCAN", "program": "dft", "energy_above_hull_meV_per_atom": 38, "magnetic_order": "none"}, "notes_on_the_results": {"notes": ["The bands are r²SCAN's, corrected by a fit to HSE06's own levels at 60 k-points. Near the edges the fit misses a point that is left out of it by about 6 meV, on average.", "The bands have an overlap of 0.45 eV, against an overlap of 0.46 eV in r²SCAN with spin–orbit coupling. A narrow gap or an overlap can change much with the method, and these results with it.", "Within 0.3 eV of their top, the valence bands have maxima at a point near k = (0.06, 0.05, 0) (one valley). Here k is in the reciprocal axes of the conventional cell. Valleys with a barrier of under 15 meV between them count as one.", "If the real crystal has a gap, even HSE06 may leave it too narrow or closed, since the structure was relaxed without one, which can move the bonds that set it.", "The undoped crystal's own electrons and holes change the coefficient by 10 μV/K or more up to 10²⁰ per cm³ at 300 K, up to 10²¹ at 600 K and up to 10²¹ at 900 K, and the second set's often at heavier doping and lower temperature too. Those values, of which some even have their sign reversed, hang on the overlap, and on giving electrons and holes the same relaxation time.", "The undoped values hang on the overlap, and the coefficient above all on the assumption that electrons and holes have the same relaxation time.", "The highest power factor is sought among the dopings of 10¹⁷ to 10²¹ per cm³ that give the coefficient the carriers' own sign, and leave the Fermi level within 0.5 eV of the overlap. At 300, 600 and 900 K it is still rising at one of those limits. At 300, 600 and 900 K its coefficient is under 100 μV/K in size, so the carriers' own conduction of heat would leave a poor thermoelectric."]}, "run_times": {"this_property": ["r²SCAN+SOC single point with band energies, 8 runs (5 atoms, 600 k-points): from 7 s (bands at 54 k-points) to 14 s (bands at 257 k-points) on 16 vCPUs (AMD EPYC), summing to 78 s.", "Gaussian-process model of a hybrid's correction to the bands, 3 runs: 2 s each on 4 vCPUs (AMD EPYC), summing to 6 s.", "HSE06+SOC single point with band energies, 2 runs (5 atoms, 75 k-points, light settings): 2.3 min (bands at 20 k-points) and 2.8 min (bands at 28 k-points) on 16 vCPUs (AMD EPYC).", "BoltzTraP2, band interpolation and Boltzmann transport (5 atoms, 8 bands, 762 irreducible k-points): 46 s on 4 vCPUs (AMD EPYC).", "BoltzTraP2, band interpolation and search for valleys (5 atoms, 8 bands, 762 irreducible k-points): 42 s on 4 vCPUs (AMD EPYC).", "Together these used 1.8 vCPU-hours."]}}